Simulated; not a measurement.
{"formula": "Ba2CuZn2P3", "space_group": "P6_3/mmc", "property": "elastic stiffness", "method": {"name": "r²SCAN, from the stresses under strains of about 1% with the atoms relaxed, at 0 K", "program": "dft", "known_error": "In our tests of r²SCAN on semiconductors and insulators without moments, the bulk modulus was typically 6% from the measured one (167 crystals), and the shear modulus 4%, mostly too high (57)."}, "notes": ["The constants are the independent ones, in Voigt's notation, with x along a and y in the plane of a and b.", "The first three moduli are a polycrystal's, as Hill's means of Reuss's and Voigt's bounds, and they give the sound speeds and the Debye temperature. The hydrostatic bulk modulus is a single crystal's, in the limit of zero pressure. The minimum conductivity is Cahill's estimate of what vibrations alone would carry in the same solid fully disordered, at high temperature, and isn't the crystal's.", "An elastically stable crystal can still have unstable vibrations."], "caution": "The crystal's structure or ground state is in some doubt; see the notes after the results.", "structure": {"cell": {"a": 4.163, "c": 24.064}, "sites": [["Ba", "4e", 0, 0, 0.1541], ["Cu", "2c", "1/3", "2/3", 0.25], ["Zn", "4f", "1/3", "2/3", 0.5383], ["P", "2d", "1/3", "2/3", 0.75], ["P", "4f", "1/3", "2/3", 0.0654]], "relaxed_in": "r²SCAN", "starting_structure": "a calculated one, made by putting other elements into a structure from the Materials Project or the Crystallography Open Database and relaxing it with the learned potential PET-OMat"}, "values": {"bulk_modulus_GPa": 64.5, "shear_modulus_GPa": 42.6, "young_modulus_GPa": 105, "poisson_ratio": 0.23, "elastically_stable": true, "elastic_constants_GPa": {"C11": 124, "C12": 30.7, "C13": 35.2, "C33": 129, "C44": 37.6}, "density_g_per_cm3": 5.17, "hydrostatic_bulk_modulus_GPa": 64.5, "bulk_modulus_bounds_GPa": [64.5, 64.5], "shear_modulus_bounds_GPa": [42.4, 42.9], "universal_anisotropy_index": 0.06, "bulk_over_shear_modulus": 1.51, "young_moduli_along_x_y_z_GPa": [111, 111, 113], "linear_compressibilities_along_x_y_z_per_TPa": [5.35, 5.35, 4.83], "longitudinal_sound_speed_km_per_s": 4.85, "transverse_sound_speed_km_per_s": 2.87, "mean_sound_speed_km_per_s": 3.18, "debye_temperature_K": 335, "minimum_lattice_thermal_conductivity_W_per_m_K": 0.74}, "ground_state": {"method": "r²SCAN", "program": "dft", "energy_above_hull_meV_per_atom": 27, "magnetic_order": "none"}, "notes_on_the_results": {"notes": ["The remaining notes are on the crystal's structure and ground state.", "In r²SCAN, a gap as narrow as this crystal's is often half the real one, or less."]}, "run_times": {"this_property": ["r²SCAN relaxation in a fixed cell for the elastic constants, 4 runs (16 atoms, 768 k-points): from 57 s (4 steps) to 4.5 min (5 steps) on 16 vCPUs (AMD EPYC), summing to 11 min."]}}